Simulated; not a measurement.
{"formula": "Y2Ru2Zn", "space_group": "C2/c", "property": "plasma frequency and Fermi velocity", "method": {"name": "r²SCAN", "program": "The DFT code and BoltzTraP2 26.3.1", "known_error": "In our tests on 28 metals, its plasma frequencies missed the measured ones by 13% in the median and were mostly too high, most of all in the magnets Fe and FeSn, at 1.7 and 2.6 times the measured."}, "notes": ["BoltzTraP2 interpolated the bands from 846 irreducible k-points. The sums over the Fermi surface are at 300 K, without spin–orbit coupling. The plasma frequency is Drude's, unscreened. All electrons are taken to have one mean free path λ, which isn't calculated. Correlations that make electrons heavier are left out.", "These are the figures of the magnetic order that is given, and can change much with that order."], "caution": "The crystal's structure or ground state is in some doubt; see the notes after the results.", "values": {"plasma_frequency_eV": 3.19, "rms_fermi_velocity_1e5_m_per_s": 3.54, "resistivity_times_mean_free_path_1e-16_ohm_m2": 18.2, "lowest_plasma_frequency_eV": 2.2, "highest_plasma_frequency_eV": 3.84, "resistivity_times_mean_free_path_along_best_axis_1e-16_ohm_m2": 13.0, "resistivity_times_mean_free_path_along_worst_axis_1e-16_ohm_m2": 37.1, "spin_polarisation_of_current_percent": 3}, "structure": {"cell": {"a": 9.562, "b": 5.446, "c": 7.964, "beta": 105.32}, "sites": [["Y", "8f", 0.1479, 0.1483, 0.1482], ["Ru", "8f", 0.1384, 0.3549, 0.5091], ["Zn", "4e", 0, 0.6353, 0.25]], "relaxed_in": "r²SCAN", "starting_structure": "a calculated one from the Alexandria database"}, "ground_state": {"method": "r²SCAN", "program": "dft", "energy_above_hull_meV_per_atom": 43, "magnetic_order": "ferromagnetic", "kind_of_order_is_decided_in_this_method": false}, "notes_on_the_results": {"notes": ["The plasma frequency is 3.84 eV at 2° from a, 3.31 along b and 2.20 at 2° from the normal to the ab plane, with a root mean square of 3.19.", "The resistivity times λ is 13.0 × 10⁻¹⁶ Ω m² at 2° from a, 16.3 along b and 37.1 at 2° from the normal to the ab plane, with a harmonic mean of 18.2.", "The mean plasma frequency is 2.29 eV for the majority spin and 2.22 eV for the minority spin, which add in squares. In these sums the two spins have 0.29 and 0.33 states per eV and atom, with root-mean-square velocities of 3.69 and 3.40 × 10⁵ m/s. With one relaxation time, the current's spin polarisation is 3%, in favour of the majority spin.", "The remaining notes are on the crystal's structure and ground state.", "Another structure of this formula, one from OQMD in space group Immm, lies 35 meV per atom below the crystal.", "The magnetic order is undecided, since the lowest states are too close to rank with confidence. DFT often gives a metal weak moments that the real one lacks, so this one's may not be real.", "The ground state leaves out spin–orbit coupling, which is strong on Ru, and can change or remove the moments, and with them the order and any gap."]}, "run_times": {"this_property": ["r²SCAN single point with band energies, 6 runs (10 atoms, 500 k-points, spin-polarised): from 28 s (bands at 115 k-points) to 43 s (bands at 320 k-points) on 16 vCPUs (AMD EPYC), summing to 3.7 min.", "BoltzTraP2, band interpolation and Boltzmann transport, 3 runs (10 atoms, 14 bands): from 4 s (115 irreducible k-points) to 6 s (846 irreducible k-points) on 4 vCPUs (Intel Xeon), summing to 14 s.", "Together these used 60 vCPU-minutes."]}}